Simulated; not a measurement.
{"formula": "Rb3Sc2PuS6", "space_group": "C2/m", "property": "relaxed structure and formation energy", "method": {"name": "r²SCAN+rVV10", "program": "dft", "known_error": "On compounds of Pa to Cm in our tests, with or without rVV10, it missed over 50 measured formation enthalpies by 0.07 to 0.08 eV per atom and 147 volumes by 2.2% on average."}, "notes": ["A learned potential took the relaxation's first steps, and DFT finished it. No distortion of lower symmetry was looked for, except any that an order of spins or orbitals brings, so the crystal may be unstable against one.", "The values with spin–orbit coupling rest on a further run, with no atom moved and the spins started along c. All the others leave it out. With Pa to Cm we haven't tested the coupling's effect on the formation energy against measurement, and it can differ much between functionals and between programs.", "The hull is built from a list of measured and predicted phases of these elements, in the same method. Most of those were relaxed by a learned potential and then loosely by DFT, which in a few left the potential's cell as it was.", "In our tests the cohesive energies of 22 transition metals missed by 0.4 eV per atom on average, and a compound carries its elements' errors in proportion.", "In our tests the cohesive energies of Th to Cm missed by up to 1 eV per atom.", "The density takes Pu's mass number as 244.", "A label such as Rb1 counts that element's sites, in the structure's order.", "The formation energy is relative to bcc Rb, hcp Sc (ferromagnetic in r²SCAN+rVV10, unlike the real metal; the moments lower that metal by about 40 meV per Sc atom), distorted δ-Pu (not its usual form, antiferromagnetic in r²SCAN+rVV10, unlike the real metal) and orthorhombic S₈.", "Our list of phases has no other structure of this formula, so none was compared.", "A partly filled 5f shell has several states in r²SCAN, and a calculation can end in one that is up to 0.1 eV per atom above the lowest, with another gap and another ranking of the magnetic orders.", "The moments on plutonium are the spins alone, without the orbital moment, which opposes the spin and is usually as large or larger. The real moments on plutonium, and their order, may be quite different, or they may vanish. With five 5f electrons plutonium's real moment is about 1 μB at most, and with six it is zero, so a larger spin here doesn't mean a larger real moment.", "Plutonium has no stable isotope, so this crystal is radioactive.", "With spin–orbit coupling a gap in r²SCAN+rVV10 is usually too narrow, so it needn't be nearer the real one than the gap without.", "r²SCAN+rVV10 can choose the wrong magnetic order, or give one to a crystal that really has none."], "caution": "Some of these results are doubtful; see the notes after them.", "structure": {"cell": {"a": 6.813, "b": 11.86, "c": 7.898, "beta": 106.84}, "sites": [["Rb", "2a", 0, 0, 0], ["Rb", "4g", 0, 0.3366, 0], ["Sc", "4h", 0, 0.167, 0.5], ["Pu", "2d", 0, 0.5, 0.5], ["S", "4i", 0.2118, 0, 0.6868], ["S", "8j", 0.2376, 0.3243, 0.688]], "relaxed_in": "r²SCAN+rVV10", "before_relaxation": {"source": "a calculated one from the Alexandria database", "space_group": "C2/m", "cell": {"a": 6.88, "b": 11.917, "c": 7.955, "beta": 106.77}, "sites": [["Rb", "2a", 0, 0, 0], ["Rb", "4g", 0, 0.3348, 0], ["Sc", "4h", 0, 0.1668, 0.5], ["Pu", "2d", 0, 0.5, 0.5], ["S", "4i", 0.2137, 0, 0.6849], ["S", "8j", 0.2358, 0.326, 0.6853]]}}, "values": {"formation_energy_eV_per_atom": -1.988, "energy_above_hull_meV_per_atom": 12, "cohesive_energy_eV_per_atom": 4.75, "band_gap_eV": 0.94, "gap_is_direct": true, "least_direct_gap_eV": 0.94, "density_g_per_cm3": 4.26, "volume_Å3_per_atom": 25.45, "magnetic_order": "ferromagnetic", "kind_of_order_is_decided_in_this_method": false, "net_moment_μB_per_formula_unit": 5.0, "formation_energy_with_spin_orbit_eV_per_atom": -1.983, "band_gap_with_spin_orbit_eV": 0.7, "dimensions_of_bonding": 3, "is_polar": false, "nearest_neighbours_Å": {"Sc–S": 2.63, "Pu–S": 2.78, "Rb–S": 3.2}, "neighbours": {"Rb1": "6 S (2 at 3.20 and 4 at 3.33 Å)", "Rb2": "6 S (2 at 3.22, 2 at 3.30 and 2 at 3.32 Å)", "Sc": "6 S (2 at 2.63 and 4 at 2.64 Å) [ScS₆ octahedron, angles 83 to 94°]", "Pu": "6 S (2 at 2.78 and 4 at 2.79 Å) [PuS₆ octahedron, angles 83 to 97°]", "S1": "2 Sc at 2.64 Å, 1 Pu at 2.78 Å and 3 Rb (1 at 3.20 and 2 at 3.30 Å)", "S2": "2 Sc at 2.63 and 2.64 Å, 1 Pu at 2.79 Å and 3 Rb (1 at 3.22, 1 at 3.32 and 1 at 3.33 Å)"}, "shortest_distances_of_other_pairs_Å": {"Rb–Rb": 3.88, "Sc–Sc": 3.93, "Sc–Pu": 3.94}, "lowest_mixture_of_other_formulas": [{"formula": "RbScS2", "space_group": "R-3m", "share_of_atoms": 0.667, "formation_energy_eV_per_atom": -2.024}, {"formula": "RbPuS2", "space_group": "R-3m", "share_of_atoms": 0.333, "formation_energy_eV_per_atom": -1.953, "structure_is_by_analogy": true}], "energy_above_that_mixture_meV_per_atom": 12}, "notes_on_the_results": {"notes": ["Through its 6 S, Sc shares edges with 3 Sc and 3 Pu. Through its 6 S, Pu shares edges with 6 Sc. That count leaves out Rb.", "The magnetic order is undecided, since the lowest states are too close to rank with confidence.", "The gap depends on the order: in r²SCAN+rVV10 and on the same k-points, another state, with opposed spins and no net moment, has a gap that is 0.06 eV wider.", "The band gap is direct, at the zone-boundary point k = (0, 1, 0.5). Both edges of the gap belong to the majority spin. The valence bands are as high at the zone-boundary point k = (0, 1, 0), to within 0.01 eV. r²SCAN puts the filled 5f levels of plutonium too high and the empty ones too low, so the real gap may be much wider than r²SCAN's. Here k is in the reciprocal axes of the conventional cell."]}, "run_times": {"relaxation_and_ground_state": ["The learned potential PET-OMat, first guess at the structure, which DFT may not use (12 atoms): 8 s on 4 vCPUs (AMD EPYC).", "r²SCAN+rVV10 single point, 3 runs (12 atoms, spin-polarised): from 28 s (48 k-points, light settings) to 45 s (40 k-points) on 4 vCPUs (AMD EPYC), summing to 1.7 min.", "r²SCAN+rVV10 single point, 13 runs (spin-polarised): from 9 s (12 atoms, 60 k-points, light settings) to 1.8 min (24 atoms, 90 k-points) on 16 vCPUs, summing to 7.6 min.", "r²SCAN+rVV10 relaxation, 2 runs (spin-polarised): 64 s (24 atoms, 40 k-points, 2 steps) and 71 s (12 atoms, 80 k-points, 6 steps) on 16 vCPUs.", "r²SCAN+rVV10 single point with band energies, 3 runs (12 atoms, spin-polarised): from 19 s (45 k-points, bands at 17 k-points) to 46 s (180 k-points, bands at 115 k-points) on 16 vCPUs, summing to 92 s.", "r²SCAN+rVV10+SOC single point with band energies, 2 runs (12 atoms, 45 k-points): 83 s (bands at 17 k-points) and 3.1 min (with a search for the band edges over many further k-points) on 16 vCPUs (AMD EPYC).", "Together these used 4.4 vCPU-hours."]}}